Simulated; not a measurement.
{"reaction": "BCl3(OMe2) → BCl3 + Me2O", "what": "Loss of OMe2 from trichloro(dimethyl ether)boron as a neutral molecule, in the gas", "ligands": {"OMe2": "dimethyl ether"}, "about": "Each species is calculated as one uncharged molecule in vacuum, in its lowest form found, whatever its form in a real solid, liquid or vapour. Molecules are chosen to fill series, and some have never been made.", "series": ["Loss of OMe2 from MCl3(OMe2) as a neutral molecule, in the gas", "Loss of L from BCl3L as a neutral molecule, in the gas", "Loss of OMe2 from B(OMe2)Z3 as a neutral molecule, in the gas"], "method": {"program": "The DFT code, in Gaussian basis sets, with all electrons and scalar relativity (X2C).", "structures": "Shapes, conformers and spins were searched with the learned potential OrbMol-v2. The lowest few of each spin were then relaxed in PBE0-D3(BJ), which also gave the harmonic vibrations. That used x2c-TZVPPall on C and H, and the energies' basis on other atoms.", "energies": "Single points on those structures, each with a search for lower electronic states, in x2c-TZVPPall (quadruple zeta from K on) with added diffuse functions, and with no counterpoise correction. Open shells are unrestricted, and so is a singlet where that lowers it. Each species has the spin that is lowest in ωB97M-V, which is the main method. ωB97M(2) is a double hybrid.", "CCSD(T)": "On restricted Hartree–Fock orbitals, in x2c-TZVPPall, plus MP2's change on going to x2c-QZVPPall with added diffuse functions. Hf to Hg instead have cc-pwCVTZ-PP and cc-pwCVQZ-PP, with core potentials. The valence is correlated, with any shells just under it, and the rest is frozen. It isn't extrapolated to a complete basis.", "thermal_terms": "An ideal gas at 1 bar, of rigid rotors with PBE0-D3(BJ)'s unscaled harmonic vibrations. The entropy of modes under about 100 cm⁻¹ is damped by Grimme's formula. Only one conformer counts, so entropies and free energies of floppy molecules are rough. All the methods share these terms, and the spin–orbit shift.", "charges_and_bond_orders": "Intrinsic charges and spin populations come from the DFT code's own form of intrinsic atomic orbitals, and bond orders are Wiberg–Mayer indices in similar orbitals.", "spin_orbit_coupling": "Only degenerate radicals' first-order lowering is counted, from their PBE0 orbitals, or for a free atom from the DFT code's built-in PBE atom."}, "check_against_measurements": "On 25 measured binding enthalpies of neutral ligands (mostly CO on transition metals, and amines and ethers on group 13), ωB97M-V is off by a mean of 13 kJ/mol (12%), and misses the marks that were set beforehand. Its changes between like molecules are 52% off, and 23 of the 27 clear ones have the right sign. The other methods' mean errors are PBE0-D3(BJ) 14% (a miss), r²SCAN-D4 17% (a miss), ωB97M(2) 27% (a miss), CCSD(T) 9.9% on 18. CCSD(T)'s leaves out 2 cases with a free Cu atom or opposed spins, withheld by a rule made after this check showed that such values can be far off.", "check_of_the_search": "Of 139 random reactions that were searched again, with 2.5 times the effort and other random starts, 0 of 263 species and 2 of 32 saddles came out over 4 kJ/mol lower. The largest fall in a barrier was 41 kJ/mol (13%). The reaction enthalpies moved by a mean of 0.1 kJ/mol (0.04%). That leaves out 1 whose repeat hadn't ended.", "products_less_reactants": {"enthalpy_at_298_K_kJ_per_mol": {"ωB97M-V": 54.9, "PBE0-D3(BJ)": 48.0, "r²SCAN-D4": 46.3, "ωB97M(2)": 56.0, "CCSD(T)": 56.5}, "agreement": "The 5 values agree on its sign. They span 10 kJ/mol, or 19% of ωB97M-V's.", "its_parts_kJ_per_mol": {"ωB97M-V electronic energy": 63.1, "spin–orbit shift": 0.0, "PBE0-D3(BJ) zero-point energy": -9.4, "heating to 298 K": 1.2}, "PBE0-D3(BJ)_entropy_at_298_K_J_per_mol_K": 162, "ωB97M-V_Gibbs_energy_at_1_bar_kJ_per_mol": {"298 K": 7, "500 K": -26, "700 K": -58}, "D3(BJ)_dispersion's_part_of_PBE0's_value_kJ_per_mol": 16.5}, "the_broken_bond_in_PBE0-D3(BJ)": {"ligand": "OMe2", "distances_Å": {"B–O": 1.615}, "bond_order": 0.59, "relaxed_force_constant_N_per_m": 122, "ligand's_intrinsic_charge_e": 0.38, "ligand's_Bader_charge_e": 0.04, "electronic_energy_to_part_the_unrelaxed_fragments_kJ_per_mol": 165, "their_relaxation_afterwards_kJ_per_mol": {"the rest": -99, "the ligand": -10}}, "ceilings_on_the_rate": {"method": "A rough ceiling, as no path was searched: the equilibrium constant, times the rate at which the two products would rejoin if every collision of hard spheres 5 Å across did so, and at most kT/h. A barrier to rejoining, a change of spin or the need to line up makes the real rate lower, perhaps by powers of ten. It's the forward rate alone, in the high-pressure limit, so a small molecule at a reactor's pressure can be far slower, and a surface far faster. The rates aren't checked against measurements, and an error of 10 kJ/mol changes one 8-fold at 300 °C. The methods share their entropies, whose error can be tenfold too, and isn't in the spread.", "200 °C": {"log10_of_the_rate_per_s": {"ωB97M-V": 12.3, "PBE0-D3(BJ)": 13.0, "r²SCAN-D4": 13.0, "ωB97M(2)": 12.1, "CCSD(T)": 12.1}, "spread_across_methods_in_powers_of_ten": 0.9, "at the cap that kT/h sets": ["PBE0-D3(BJ)", "r²SCAN-D4"], "in_ωB97M-V": {"set_by": "the products' parting", "ΔH_kJ_per_mol": 52, "log10_of_the_prefactor_of_exp(−ΔH/RT)_per_s": 18.0}}, "300 °C": "In every method it's at the cap that kT/h sets, 10^13.1 per s, so the energies don't limit it.", "400 °C": "In every method it's at the cap that kT/h sets, 10^13.1 per s, so the energies don't limit it."}, "species": [{"species": "BCl3(OMe2)", "name": "trichloro(dimethyl ether)boron", "formula": "C2H6BCl3O", "spin": "singlet", "starts_relaxed": {"by the learned potential": 32, "by DFT, until clearly higher": 1}, "in_PBE0-D3(BJ)": {"bonds_to_the_centre": [{"ligand": "Cl", "count": 2, "distances_Å": {"B–Cl": 1.814}, "bond_order": 1.01, "relaxed_force_constant_N_per_m": 251, "ligand's_intrinsic_charge_e": -0.18}, {"ligand": "Cl", "count": 1, "distances_Å": {"B–Cl": 1.827}, "bond_order": 0.98, "relaxed_force_constant_N_per_m": 231, "ligand's_intrinsic_charge_e": -0.2}, {"ligand": "OMe2", "count": 1, "distances_Å": {"B–O": 1.615}, "bond_order": 0.59, "relaxed_force_constant_N_per_m": 122, "ligand's_intrinsic_charge_e": 0.38}], "angles_degrees": {"Cl–B–Cl": [112, 113], "Cl–B–O": [105, 106]}, "centre's_charge_e": {"intrinsic": 0.17, "Bader": 2.08}, "dipole_moment_D": 5.99, "highest_filled_level_eV": -8.03, "orbital_gap_eV": 7.51, "zero_point_energy_kJ_per_mol": 239.3, "entropy_at_298_K_J_per_mol_K": 392, "strongest_harmonic_infrared_bands_[cm⁻¹,km/mol]": [[605, 205], [799, 275], [840, 195], [905, 76], [1058, 104]], "atoms_Å": "B 0.000 0.000 0.000; Cl -0.304 -1.780 -0.174; Cl -0.435 0.921 -1.501; Cl 1.668 0.394 0.633; C -0.981 -0.197 2.401; O -1.023 0.509 1.142; C -1.084 1.936 1.356; H -1.862 0.103 2.965; H -0.064 0.063 2.929; H -1.009 -1.256 2.174; H -1.961 2.129 1.970; H -1.183 2.399 0.382; H -0.171 2.264 1.851"}}, {"species": "BCl3", "name": "boron trichloride", "formula": "BCl3", "spin": "singlet", "starts_relaxed": {"by the learned potential": 16, "by DFT, until clearly higher": 3}, "in_PBE0-D3(BJ)": {"bonds_to_the_centre": [{"ligand": "Cl", "count": 3, "distances_Å": {"B–Cl": 1.737}, "bond_order": 1.21, "relaxed_force_constant_N_per_m": 364, "ligand's_intrinsic_charge_e": -0.05}], "angles_degrees": {"Cl–B–Cl": [120]}, "centre's_charge_e": {"intrinsic": 0.14, "Bader": 2.07}, "dipole_moment_D": 0.0, "highest_filled_level_eV": -9.11, "orbital_gap_eV": 7.33, "zero_point_energy_kJ_per_mol": 20.2, "entropy_at_298_K_J_per_mol_K": 290, "strongest_harmonic_infrared_bands_[cm⁻¹,km/mol]": [[252, 1], [456, 4], [973, 698]], "atoms_Å": "B 0.000 0.000 0.000; Cl 0.455 -1.062 -1.298; Cl -0.005 1.720 -0.246; Cl -0.449 -0.658 1.544"}}, {"species": "Me2O", "name": "dimethyl ether", "formula": "C2H6O", "smiles": "COC", "spin": "singlet"}], "run_times": ["search over shapes, conformers and spins, with the learned potential OrbMol-v2, 3 runs (4 to 13 atoms): 13 to 53 s each on 4 vCPUs (AMD EPYC).", "PBE0-D3(BJ) relaxations and vibrations, in the DFT code (13 atoms): 100 s on 8 vCPUs (AMD EPYC).", "single points in four functionals, with PBE0's charges and bond orders, in the DFT code (13 atoms): 62 s on 8 vCPUs (AMD EPYC).", "PBE0-D3(BJ) relaxations and vibrations, in the DFT code, 2 runs (4 to 9 atoms): 11 to 41 s each on 4 vCPUs (AMD EPYC).", "single points in four functionals, with PBE0's charges and bond orders, in the DFT code, 2 runs (4 to 9 atoms): 14 to 22 s each on 4 vCPUs (AMD EPYC).", "CCSD(T) in a triple-zeta basis, and MP2 in a quadruple-zeta one, in the DFT code (13 atoms): 98 s on 16 vCPUs (AMD EPYC).", "CCSD(T) in a triple-zeta basis, and MP2 in a quadruple-zeta one, in the DFT code, 2 runs (4 to 9 atoms): 7 to 9 s each on 8 vCPUs (AMD EPYC).", "PBE0-D3(BJ) single points of the two unrelaxed fragments, in the DFT code (4 atoms): 11 s on 4 vCPUs (AMD EPYC)."]}